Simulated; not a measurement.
{"formula": "K4HfSe4", "space_group": "P4_2/nmc", "property": "refractive index and optical absorption", "method": {"name": "r²SCAN+rVV10 by independent particles, moved to HSE06's gap, without excitons, local fields, phonons or spin–orbit coupling", "program": "dft", "known_error": "In our tests on 54 crystals with direct gaps over 1.2 eV, it missed the refractive index measured below the gap by 3% on average, while Abbe numbers were about a quarter too high, and absorption near the edge was often only half the measured."}, "notes": ["The onsets share the error of HSE06's gap. In our tests on 150 semiconductors to which it gave 1 to 4 eV, HSE06 missed the measured gap by 0.3 eV on average, and was up to about 1 eV too narrow in ionic ones.", "The remaining notes are on the crystal's structure and ground state.", "The gap in r²SCAN+rVV10 is typically 20 to 30% too narrow, by our tests."], "caution": "The crystal's structure or ground state is in some doubt; see the notes after the results.", "values": {"refractive_index_at_long_wavelengths": 1.97, "electronic_permittivity": 3.89, "refractive_index_at_589_nm": 2.06, "refractive_index_at_589_nm_by_polarisation": {"across c": 2.06, "along c": 2.07}, "birefringence_at_long_wavelengths": 0.014, "birefringence_at_589_nm": 0.017, "abbe_number": 14, "onset_of_direct_absorption_at_1_per_μm_eV": 4.08, "onset_above_band_gap_eV": 0.39, "onset_of_direct_absorption_at_10_per_μm_eV": 4.21, "direct_absorption_at_589_nm_per_μm": 0, "efficiency_of_an_ideal_solar_cell_0.5_μm_thick_by_direct_absorption_percent": 0.0}, "structure": {"origin_choice": 2, "cell": {"a": 9.177, "c": 7.269}, "sites": [["K", "8g", 0.25, 0.0269, 0.6037], ["Hf", "2a", 0.75, 0.25, 0.75], ["Se", "8g", 0.25, 0.5281, 0.0505]], "relaxed_in": "r²SCAN+rVV10", "starting_structure": "a calculated one from the Alexandria database"}, "ground_state": {"method": "r²SCAN+rVV10", "program": "dft", "energy_above_hull_meV_per_atom": 6, "magnetic_order": "none"}, "notes_on_the_results": {"notes": ["Every transition is moved up by 0.44 eV, which makes the least direct gap 3.69 eV, as in HSE06. That is also its band gap.", "The transition across r²SCAN+rVV10's least direct gap, at Γ, is forbidden or nearly so: its Kane energy 2|p|²/m is under 0.01 eV. The first transition at that point whose mean Kane energy is 1 eV or more lies 0.52 eV higher.", "Direct absorption that is under 1 per μm, but can still matter in a thick piece, begins at the least direct gap of 3.69 eV.", "The polarisations' onsets lie close together: their spread, from where one reaches 1 per μm to where all do, is 0.04 eV.", "Up to 11 eV, the mean ε₂, smoothed by 0.1 eV, has peaks of 7.8 at 4.6 eV, 4.9 at 5.8 eV and 6.5 at 7.1 eV.", "The remaining notes are on the crystal's structure and ground state.", "The crystal lies 6 meV per atom above another structure of this formula, one built by analogy with a form of K₄SnSe₄, in space group Pnma."]}, "run_times": {"this_property": ["HSE06 single point with band energies (18 atoms, 8 k-points, bands at 2 k-points): 23 s on 16 vCPUs (AMD EPYC).", "r²SCAN+rVV10 single point with independent-particle optics (18 atoms, 36 k-points, 241 bands, k·p interpolation between the k-points): 3.0 min on 4 vCPUs (Intel Xeon).", "r²SCAN+rVV10 single point with independent-particle optics (18 atoms, 36 k-points, 1 k-point for the optics, 53 empty bands): 82 s on 4 vCPUs (Intel Xeon).", "Together these used 23 vCPU-minutes."]}}